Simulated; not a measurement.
{"formula": "Ba3ThSe7", "space_group": "Imm2", "property": "relaxed structure and formation energy", "method": {"name": "r²SCAN+rVV10", "program": "our DFT code", "known_error": "On compounds with a large volume per atom in our tests, it missed measured formation enthalpies by 0.06 eV per atom and volumes by 1.7% on average. Its competing phases and elements may have used any of our builds. Put on one zero, their energies agreed within 0.13 meV per atom in nine of ten, but about one magnetic run in fifty ended in another state."}, "notes": ["A learned potential took the relaxation's first steps, and DFT finished it. No distortion of lower symmetry was looked for, except any that an order of spins or orbitals brings, so the crystal may be unstable against one.", "The values with spin–orbit coupling rest on a further run, with no atom moved. All the others leave it out. In our tests on ThN and ThTe, the coupling raised the formation energy by 0.01 eV per atom in our DFT code, but by 0.06 and 0.03 in VASP.", "The hull is built from a list of measured and predicted phases of these elements, in the same method. Most of those were relaxed by a learned potential and then loosely by DFT, which in a few left the potential's cell as it was.", "In our tests the cohesive energies of Th to Cm missed by up to 1 eV per atom.", "A label such as Ba1 counts that element's sites, in the structure's order.", "The formation energy is relative to bcc Ba, fcc Th and trigonal Se.", "Our list of phases has no other structure of this formula, so none was compared.", "Thorium has no stable isotope, so this crystal is radioactive.", "The gap in r²SCAN+rVV10 is typically 20 to 30% too narrow, by our tests."], "structure": {"cell": {"a": 5.825, "b": 12.484, "c": 9.534}, "sites": [["Ba", "2a", 0, 0, 0], ["Ba", "4d", 0, 0.2605, 0.2917], ["Th", "2b", 0, 0.5, 0.9072], ["Se", "2a", 0, 0, 0.3493], ["Se", "4c", 0.2955, 0, 0.699], ["Se", "4d", 0, 0.2664, 0.9479], ["Se", "4d", 0, 0.4046, 0.6113]], "relaxed_in": "r²SCAN+rVV10", "before_relaxation": {"source": "a calculated one from the Materials Project", "space_group": "Imm2", "cell": {"a": 5.867, "b": 12.618, "c": 9.625}, "sites": [["Ba", "2a", 0, 0, 0], ["Ba", "4d", 0, 0.2606, 0.2925], ["Th", "2b", 0, 0.5, 0.9085], ["Se", "2a", 0, 0, 0.35], ["Se", "4c", 0.2969, 0, 0.6985], ["Se", "4d", 0, 0.268, 0.9487], ["Se", "4d", 0, 0.4057, 0.614]]}}, "values": {"formation_energy_eV_per_atom": -1.92, "energy_above_hull_meV_per_atom": 0, "cohesive_energy_eV_per_atom": 4.82, "band_gap_eV": 1.18, "gap_is_direct": false, "least_direct_gap_eV": 1.19, "density_g_per_cm3": 5.73, "volume_Å3_per_atom": 31.51, "magnetic_order": "none", "formation_energy_with_spin_orbit_eV_per_atom": -1.919, "band_gap_with_spin_orbit_eV": 1.14, "least_direct_gap_with_spin_orbit_eV": 1.16, "dimensions_of_bonding": 3, "is_polar": true, "nearest_neighbours_Å": {"Se–Se": 2.38, "Th–Se": 2.94, "Ba–Se": 3.28}, "neighbours": {"Ba1": "9 Se at 3.32 to 3.36 Å", "Ba2": "9 Se at 3.28 to 3.96 Å", "Th": "8 Se at 2.94 to 3.06 Å", "Se1": "2 Th at 2.96 Å (159° apart) and 3 Ba (2 at 3.30 and 1 at 3.33 Å)", "Se2": "1 Se at 2.38 Å, 1 Th at 3.03 Å and 3 Ba (2 at 3.34 and 1 at 3.35 Å)", "Se3": "1 Th at 2.94 Å and 4 Ba (1 at 3.28, 2 at 3.29 and 1 at 3.36 Å)", "Se4": "1 Se at 2.38 Å, 1 Th at 3.06 Å and 5 Ba (2 at 3.32, 1 at 3.54 and 2 at 3.96 Å)"}, "lowest_mixture_of_other_formulas": [{"formula": "BaSe3", "space_group": "P-42_1m", "share_of_atoms": 0.364, "formation_energy_eV_per_atom": -1.266, "structure_is_from": "the Materials Project"}, {"formula": "BaTh2Se5", "space_group": "P2_1/c", "share_of_atoms": 0.364, "formation_energy_eV_per_atom": -2.195, "structure_is_by_analogy": true}, {"formula": "BaSe", "space_group": "Fm-3m", "share_of_atoms": 0.273, "formation_energy_eV_per_atom": -2.395, "structure_is_from": "the Materials Project"}], "energy_above_that_mixture_meV_per_atom": -8}, "notes_on_the_results": {"notes": ["Through its 9 Se, Ba1 shares faces with 6 Ba and 2 Th, edges with 2 Ba, and corners with 4 Ba and 4 Th. Through its 9 Se, Ba2 shares faces with 3 Ba and 3 Th, edges with 7 Ba, and corners with 3 Ba and 1 Th. Through its 8 Se, Th shares faces with 8 Ba, and corners with 6 Ba and 2 Th.", "The relaxed crystal is itself among the listed phases, one from the Materials Project, and the Materials Project or the COD lists a sample in its space group.", "No moments survive from a start with parallel spins.", "The band gap is indirect, from a point near k = (0.51, 0, 0) to the zone-boundary point k = (0.5, 0.5, 0). At their nearest, the two edges' k-points lie 0.25 Å⁻¹ apart. The least direct gap lies at a point near k = (0.5, 0, 0). Here k is in the reciprocal axes of the conventional cell."]}, "run_times": {"relaxation_and_ground_state": ["Our DFT code, r²SCAN+rVV10 single point, 3 runs (11 atoms): from 17 s (24 k-points) to 35 s (32 k-points, spin-polarised) on 4 vCPUs (AMD EPYC), summing to 84 s.", "Our DFT code, r²SCAN+rVV10 relaxation (11 atoms, 32 k-points, 6 steps): 40 s on 4 vCPUs (AMD EPYC).", "Our DFT code, r²SCAN+rVV10 single point with band energies (11 atoms, 32 k-points, bands at 57 k-points): 16 s on 16 vCPUs (AMD EPYC).", "Our DFT code, r²SCAN+rVV10 single point with band energies (11 atoms, 32 k-points, bands at 22 k-points): 25 s on 4 vCPUs (AMD EPYC).", "Our DFT code, r²SCAN+rVV10+SOC single point with band energies (11 atoms, 24 k-points, bands at 10 k-points): 22 s on 16 vCPUs (AMD EPYC).", "Together these used 20 vCPU-minutes."]}}